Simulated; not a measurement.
{"formula": "Ca2GeS4", "space_group": "Ama2", "property": "Bader charges", "method": {"name": "r²SCAN, with Bader's analysis of the density", "program": "our DFT code", "known_error": "In our tests on over 100 crystals, our DFT code's and VASP's mean charges of an element differed by 0.01 e in the median, and by about 0.3 e at most, in perchlorates, where our DFT code's match a calculation with all the electrons."}, "notes": ["A Bader charge is not an oxidation state: in a salt it's usually smaller, and in an alloy it also counts how the atoms share the space.", "Our own script averages the atoms' charges, and gives any maximum of the density on a bond between two like atoms of a non-metal or metalloid to those atoms.", "The remaining notes are on the crystal's structure and ground state.", "The gap in r²SCAN is typically 20 to 30% too narrow, by our tests."], "caution": "The crystal's structure or ground state is in some doubt; see the notes after the results.", "structure": {"cell": {"a": 9.551, "b": 9.92, "c": 6.875}, "sites": [["Ca", "4a", 0, 0, 0], ["Ca", "4b", 0.25, 0.1893, 0.4501], ["Ge", "4b", 0.25, 0.2717, 0.9642], ["S", "4b", 0.25, 0.0736, 0.809], ["S", "4b", 0.25, 0.4321, 0.7389], ["S", "8c", 0.0621, 0.2716, 0.152]], "relaxed_in": "r²SCAN", "starting_structure": "a calculated one from the Open Quantum Materials Database"}, "values": {"mean_charges_e": {"Ca": 1.56, "Ge": 1.41, "S": -1.13}, "mean_basin_volumes_Å3": {"Ca": 14.1, "Ge": 12.2, "S": 30.6}}, "ground_state": {"method": "r²SCAN", "program": "our DFT code", "energy_above_hull_meV_per_atom": 40, "magnetic_order": "none"}, "notes_on_the_results": {"notes": ["The remaining notes are on the crystal's structure and ground state.", "The crystal lies 40 meV per atom above another structure of this formula, one from the Materials Project in space group Pnma."]}, "run_times": {"this_property": ["Our DFT code, r²SCAN single point with Bader charges (14 atoms, 144 k-points): 30 s on 4 vCPUs (AMD EPYC)."]}}